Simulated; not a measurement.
{"formula": "MnAl2Te4", "space_group": "I-4", "property": "altermagnetism and spin splitting", "method": {"name": "r²SCAN+rVV10", "program": "dft", "known_error": "Its classing of a given order agreed with a second analysis for all 137 antiferromagnets in our tests, so it is as sure as the calculated order and structure."}, "notes": ["These values belong to the calculated collinear order, which may well not be the real one, and another order would have others.", "In the calculated order, spins are opposed in half of the Mn–Mn pairs at 6.11 Å and in half at 7.31 Å. The real crystal's pattern can be another.", "The values leave out spin–orbit coupling.", "The remaining notes are on the crystal's structure and ground state.", "Without a U, the gap in r²SCAN+rVV10 of a compound with moments on an open d shell can be several times too narrow.", "With spin–orbit coupling a gap in r²SCAN+rVV10 is usually too narrow, so it needn't be nearer the real one than the gap without.", "r²SCAN+rVV10 can choose the wrong magnetic order, or give one to a crystal that really has none."], "structure": {"cell": {"a": 6.11, "c": 11.792}, "sites": [["Mn", "2a", 0, 0, 0], ["Al", "2b", 0, 0, 0.5], ["Al", "2c", 0, 0.5, 0.25], ["Te", "8g", 0.2322, 0.2529, 0.6342]], "relaxed_in": "r²SCAN+rVV10", "starting_structure": "a calculated one from the Alexandria database"}, "values": {"is_altermagnet": false, "largest_spin_moment_within_a_sphere_μB": 4.38}, "ground_state": {"method": "r²SCAN+rVV10", "program": "dft", "energy_above_hull_meV_per_atom": 0, "magnetic_order": "antiferromagnetic"}, "notes_on_the_results": {"notes": ["It isn't an altermagnet, since a translation takes one spin's atoms to the other's, which makes the two spins' bands the same at every k-point. None of the orders that were searched is one."]}}